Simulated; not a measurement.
{"formula": "Ce2TcNi3Si4", "space_group": "P-4m2", "property": "plasma frequency and Fermi velocity", "method": {"name": "r²SCAN", "program": "The DFT code and BoltzTraP2 26.3.1", "known_error": "In our tests on 28 metals, its plasma frequencies missed the measured ones by 13% in the median and were mostly too high, most of all in the magnets Fe and FeSn, at 1.7 and 2.6 times the measured."}, "notes": ["BoltzTraP2 interpolated the bands from 324 irreducible k-points. The sums over the Fermi surface are at 300 K, without spin–orbit coupling. The plasma frequency is Drude's, unscreened. All electrons are taken to have one mean free path λ, which isn't calculated. Correlations that make electrons heavier are left out.", "These are the figures of the magnetic order that is given, and can change much with that order.", "Where Ce's 4f states lie at the Fermi level, their correlation can make the real velocity and plasma frequency far lower.", "The remaining notes are on the crystal's structure and ground state.", "r²SCAN leaves the 4f electron of trivalent Ce at the Fermi level, which can make an insulator a metal. A partly filled 4f shell has several states in r²SCAN, and a calculation can end in one that is up to 0.1 eV per atom above the lowest.", "r²SCAN can give a metal moments that are too large, or that the real one lacks, and can choose the wrong order."], "caution": "The crystal's structure or ground state is in some doubt; see the notes after the results.", "values": {"plasma_frequency_eV": 2.63, "rms_fermi_velocity_1e5_m_per_s": 3.09, "resistivity_times_mean_free_path_1e-16_ohm_m2": 25.2, "lowest_plasma_frequency_eV": 1.66, "highest_plasma_frequency_eV": 3.0, "resistivity_times_mean_free_path_along_best_axis_1e-16_ohm_m2": 20.1, "resistivity_times_mean_free_path_along_worst_axis_1e-16_ohm_m2": 51.1, "spin_polarisation_of_current_percent": -25}, "structure": {"cell": {"a": 4.058, "c": 9.574}, "sites": [["Ce", "2g", 0, 0.5, 0.2562], ["Tc", "1a", 0, 0, 0], ["Ni", "1b", 0.5, 0.5, 0], ["Ni", "2g", 0, 0.5, 0.6199], ["Si", "1c", 0.5, 0.5, 0.5], ["Si", "1d", 0, 0, 0.5], ["Si", "2g", 0, 0.5, 0.8685]], "relaxed_in": "r²SCAN", "starting_structure": "a calculated one from the Alexandria database"}, "ground_state": {"method": "r²SCAN", "program": "dft", "energy_above_hull_meV_per_atom": 0, "magnetic_order": "ferromagnetic", "kind_of_order_is_decided_in_this_method": false}, "notes_on_the_results": {"notes": ["The plasma frequency is 3.00 eV in the ab plane and 1.66 along c, with a root mean square of 2.63.", "The resistivity times λ is 20.1 × 10⁻¹⁶ Ω m² in the ab plane and 51.1 along c, with a harmonic mean of 25.2.", "The mean plasma frequency is 1.61 eV for the majority spin and 2.08 eV for the minority spin, which add in squares. In these sums the two spins have 0.28 and 0.16 states per eV and atom, with root-mean-square velocities of 2.38 and 4.02 × 10⁵ m/s. With one relaxation time, the current's spin polarisation is 25%, in favour of the minority spin.", "The remaining notes are on the crystal's structure and ground state.", "The magnetic order is undecided, since the lowest states are too close to rank with confidence."]}, "run_times": {"this_property": ["r²SCAN single point with band energies, 5 runs (10 atoms, 576 k-points, spin-polarised): from 26 s (bands at 60 k-points) to 1.8 min (bands at 320 k-points) on 16 vCPUs (Intel Xeon), summing to 5.2 min.", "BoltzTraP2, band interpolation and Boltzmann transport, 3 runs (10 atoms, 15 bands): from 4 s (60 irreducible k-points) to 5 s (324 irreducible k-points) on 4 vCPUs (AMD EPYC), summing to 13 s.", "Together these used 84 vCPU-minutes."]}}